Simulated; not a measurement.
{"formula": "Pd2PtAu2", "space_group": "C2/m", "property": "electric field gradients and quadrupole couplings", "method": {"name": "r²SCAN", "program": "our DFT code", "known_error": "These runs use our DFT code's usual PAW data, as the ground state did."}, "notes": ["The gradients are for atoms at rest. Vzz is the tensor's principal value of largest size. A coupling is the size of eQVzz/h, for the isotope's tabulated quadrupole moment Q (Stone, IAEA, INDC(NDS)-0833, 2021).", "Spin–orbit coupling is left out, which can move the gradients at and beside Pt and Au. In our tests it moved some heavy elements' by next to nothing, and Bi's in Bi₂Se₃ by over half.", "We haven't compared a gradient at Pt with measurement, so the known error doesn't cover it.", "The gradients are those of the magnetic state, whose order, uneven filling of the orbitals or slight distortion can give a site a gradient or an asymmetry that the structure's symmetry forbids. Where it makes a site's atoms differ, the largest is given. An NQR line leaves out the hyperfine field of that order, which would split it."], "caution": "Some of these results are doubtful; see the notes after them.", "values": {"sites": {"Pd": {"Vzz_1e21_V_per_m2": -1.93, "asymmetry": 0.88, "isotope": "105Pd", "quadrupole_coupling_size_MHz": 30.9, "highest_NQR_line_MHz": 8.32}, "Pt": {"Vzz_1e21_V_per_m2": 5.51, "asymmetry": 0.99}, "Au": {"Vzz_1e21_V_per_m2": -5.23, "asymmetry": 0.26, "Vzz_axis": "at 46° to its shortest bond (to Pd)", "isotope": "197Au", "quadrupole_coupling_size_MHz": 69.2, "highest_NQR_line_MHz": 35.0}}}, "structure": {"cell": {"a": 7.423, "b": 4.76, "c": 4.885, "beta": 110.58}, "sites": [["Pd", "4i", 0.3985, 0, 0.193], ["Pt", "2a", 0, 0, 0], ["Au", "4i", 0.201, 0, 0.6022]], "relaxed_in": "r²SCAN", "starting_structure": "a calculated one from the Alexandria database"}, "ground_state": {"method": "r²SCAN", "program": "our DFT code", "energy_above_hull_meV_per_atom": 96, "magnetic_order": "ferromagnetic", "kind_of_order_is_decided_in_this_method": false}, "notes_on_the_results": {"notes": ["By Löwdin's projections in our DFT code, Au's d orbitals hold 9.71 electrons, and dxy + dx²−y² − (dxz + dyz)/2 − dz² is +0.02, with z along the axis of Vzz. These counts move charge from anions to cations, so they compare only between sites with like neighbours, and to about 0.03 electron. A positive imbalance makes Vzz more positive, but uneven p orbitals, which aren't counted, often outweigh it.", "The gradient at Pd and Pt is what is left of large parts that cancel. In our repeats of gradients over 0.3 × 10²¹ V/m² that passed our other checks, our DFT code's and VASP's sizes differed by over a quarter at 3 of 36 sites of Pd.", "The gradient at Au is less sure than the known error says. Those of linear gold(I) were 11 to 38% too small, and those of square-planar gold(III) up to 1.9 mm/s off, most of all where the measured one is near zero.", "At Pd and Pt, a coarser mesh of k-points may change the gradient by up to a quarter, or by 0.04 × 10²¹ V/m² where it is small.", "Where the asymmetry is near 1, Vzz's sign and axis say little.", "The remaining notes are on the crystal's structure and ground state.", "The magnetic order is undecided, since the lowest states are too close to rank with confidence. DFT often gives a metal weak moments that the real one lacks, so this one's may not be real.", "The moments vanish in a run with spin–orbit coupling, so the magnetic order that is given may exist only without it."]}, "run_times": {"this_property": ["Our DFT code, r²SCAN single point with electric field gradients (5 atoms, 4,896 k-points, spin-polarised): 63 s on 16 vCPUs (Intel Xeon).", "Our DFT code, r²SCAN single point with electric field gradients on a coarser k-mesh as a check (5 atoms, 2,475 k-points, spin-polarised): 35 s on 16 vCPUs (Intel Xeon).", "Our DFT code, r²SCAN single point (5 atoms, 1,089 k-points, spin-polarised): 21 s on 16 vCPUs (AMD EPYC).", "Together these used 32 vCPU-minutes."]}}